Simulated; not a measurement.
{"series": "Core levels after adsorption of compounds of Zr on bare CoSi₂(111), ending in a Si–Co–Si trilayer", "what_changes": "the ligands", "about": "These values are gathered from the members' own records, and the series may have further members that aren't given here. A pair of members is compared in the methods that have both. The methods disagree on it if two put it in opposite orders, each by more than any stated margin, and it's otherwise too close to tell if one is within that margin. Signs are counted likewise. A percentage is null where the mean size is within the margin. Agreement between methods doesn't show that they're right.", "quantities": [{"quantity": "Zr 3d5/2 binding energy from the Fermi level, in eV", "methods_and_checks": ["Plane-wave PAW DFT in VASP 6.6.1, as the difference of total energies with and without a core hole, corrected on a surface for the hole's periodic images. Each functional takes the same structure, which r²SCAN+rVV10 in our DFT code relaxed, mostly from a learned potential's proposal. Each element's binding energies are tied to one measured line, so the functionals' agreement on their size shows little, and it's their changes between members that test them. The runs have a frozen core, and on our test molecules r²SCAN's 2p shifts of Al, Si, P and S were on average 6 to 7% larger than all-electron PySCF's, by up to 0.6 eV, and some metals' were off by as large a share or more. A small shift whose initial- and final-state parts nearly cancel can be off by a larger one. A member with unlike atoms of an element gives the sort that its note names. Unless the quantity names an element, that atom can be of another element from one member to the next, as the one that binds comes first. Outside metals each face has its own zero, its vacuum level, so a change of binding energy between faces includes that of their potentials, and spectra wouldn't show it as it stands. Members can differ in their site and coverage, and their own records have the known errors."], "members": [{"member": "ZrCl4", "note": "3d5/2 of Zr in ZrCl4, bonded to 4 Cl, and to Co and 2 Si of the surface; its sort is unchecked against measurements", "r²SCAN": 180.74, "RPBE": 180.58, "PBEsol": 180.5}, {"member": "Zr(NMe2)4", "note": "3d5/2 of Zr in Zr(NMe2)4, bonded to 4 N, and to 3 Co of the surface; its sort is unchecked against measurements", "r²SCAN": 180.5, "RPBE": 180.37, "PBEsol": 180.3}, {"member": "ZrCp(NMe2)3", "note": "3d5/2 of Zr in ZrCp(NMe2)3, bonded to 3 N and C, and to 3 Co of the surface; its own record has a doubt; its sort is unchecked against measurements", "r²SCAN": 180.53, "RPBE": 180.41, "PBEsol": 180.36}, {"member": "Zr(NEtMe)4", "note": "3d5/2 of Zr in Zr(NEtMe)4, bonded to 4 N, and to 3 Co of the surface; its sort is unchecked against measurements", "r²SCAN": 180.5, "RPBE": 180.38, "PBEsol": 180.31}], "agreement": {"margin": 0.1, "all methods": {"on_each_member's_sign": {"agree": 4, "disagree": 0}, "on_each_pair's_order": {"agree": 3, "disagree": 0, "too_close_to_tell": 3}}, "RPBE against r²SCAN": {"on_each_member's_sign": {"agree": 4, "disagree": 0}, "on_each_pair's_order": {"agree": 3, "disagree": 0, "too_close_to_tell": 3}, "mean_difference": -0.133, "mean_absolute_difference_as_percent_of_the_mean_size": 0.1, "mean_absolute_difference_in_changes_between_members_as_percent_of_their_mean_size": 17.3}, "PBEsol against r²SCAN": {"on_each_member's_sign": {"agree": 4, "disagree": 0}, "on_each_pair's_order": {"agree": 3, "disagree": 0, "too_close_to_tell": 3}, "mean_difference": -0.2, "mean_absolute_difference_as_percent_of_the_mean_size": 0.1, "mean_absolute_difference_in_changes_between_members_as_percent_of_their_mean_size": 29.3}}}, {"quantity": "shift of the named atom's line from the free molecule's, in eV", "methods_and_checks": ["Plane-wave PAW DFT in VASP 6.6.1, as the difference of total energies with and without a core hole, corrected on a surface for the hole's periodic images. Each functional takes the same structure, which r²SCAN+rVV10 in our DFT code relaxed, mostly from a learned potential's proposal. Each element's binding energies are tied to one measured line, so the functionals' agreement on their size shows little, and it's their changes between members that test them. The runs have a frozen core, and on our test molecules r²SCAN's 2p shifts of Al, Si, P and S were on average 6 to 7% larger than all-electron PySCF's, by up to 0.6 eV, and some metals' were off by as large a share or more. A small shift whose initial- and final-state parts nearly cancel can be off by a larger one. A member with unlike atoms of an element gives the sort that its note names. Unless the quantity names an element, that atom can be of another element from one member to the next, as the one that binds comes first. Outside metals each face has its own zero, its vacuum level, so a change of binding energy between faces includes that of their potentials, and spectra wouldn't show it as it stands. Members can differ in their site and coverage, and their own records have the known errors."], "members": [{"member": "ZrCl4", "note": "3d5/2 of Zr in ZrCl4, bonded to 4 Cl, and to Co and 2 Si of the surface; counted from free ZrCl4's Zr bonded to 4 Cl; its sort is unchecked against measurements", "r²SCAN": -3.32, "RPBE": -3.36, "PBEsol": -3.25}, {"member": "Zr(NMe2)4", "note": "3d5/2 of Zr in Zr(NMe2)4, bonded to 4 N, and to 3 Co of the surface; counted from free Zr(NMe2)4's Zr bonded to 4 N; its sort is unchecked against measurements", "r²SCAN": 0.57, "RPBE": 0.4, "PBEsol": 0.57}, {"member": "ZrCp(NMe2)3", "note": "3d5/2 of Zr in ZrCp(NMe2)3, bonded to 3 N and C, and to 3 Co of the surface; counted from free ZrCp(NMe2)3's Zr bonded to 3 N and 5 C; its own record has a doubt; its sort is unchecked against measurements", "r²SCAN": 0.36, "RPBE": 0.21, "PBEsol": 0.37}, {"member": "Zr(NEtMe)4", "note": "3d5/2 of Zr in Zr(NEtMe)4, bonded to 4 N, and to 3 Co of the surface; counted from free Zr(NEtMe)4's Zr bonded to 4 N; its sort is unchecked against measurements", "r²SCAN": 0.64, "RPBE": 0.48, "PBEsol": 0.64}], "agreement": {"margin": 0.1, "all methods": {"on_each_member's_sign": {"agree": 4, "disagree": 0}, "on_each_pair's_order": {"agree": 5, "disagree": 0, "too_close_to_tell": 1}}, "RPBE against r²SCAN": {"on_each_member's_sign": {"agree": 4, "disagree": 0}, "on_each_pair's_order": {"agree": 5, "disagree": 0, "too_close_to_tell": 1}, "mean_difference": -0.13, "mean_absolute_difference_as_percent_of_the_mean_size": 10.6, "mean_absolute_difference_in_changes_between_members_as_percent_of_their_mean_size": 3.3}, "PBEsol against r²SCAN": {"on_each_member's_sign": {"agree": 4, "disagree": 0}, "on_each_pair's_order": {"agree": 5, "disagree": 0, "too_close_to_tell": 1}, "mean_difference": 0.02, "mean_absolute_difference_as_percent_of_the_mean_size": 1.6, "mean_absolute_difference_in_changes_between_members_as_percent_of_their_mean_size": 1.8}}}, {"quantity": "shift from the substrate's own line, of a surface atom that the species has changed, in eV", "methods_and_checks": ["Plane-wave PAW DFT in VASP 6.6.1, as the difference of total energies with and without a core hole, corrected on a surface for the hole's periodic images. Each functional takes the same structure, which r²SCAN+rVV10 in our DFT code relaxed, mostly from a learned potential's proposal. Each element's binding energies are tied to one measured line, so the functionals' agreement on their size shows little, and it's their changes between members that test them. The runs have a frozen core, and on our test molecules r²SCAN's 2p shifts of Al, Si, P and S were on average 6 to 7% larger than all-electron PySCF's, by up to 0.6 eV, and some metals' were off by as large a share or more. A small shift whose initial- and final-state parts nearly cancel can be off by a larger one. A member with unlike atoms of an element gives the sort that its note names. Unless the quantity names an element, that atom can be of another element from one member to the next, as the one that binds comes first. Outside metals each face has its own zero, its vacuum level, so a change of binding energy between faces includes that of their potentials, and spectra wouldn't show it as it stands. Members can differ in their site and coverage, and their own records have the known errors."], "members": [{"member": "ZrCl4", "note": "2p3/2 of surface Si bonded to 3 Co and 2 Si, and to Cl and Zr of the species; its sort is unchecked against measurements", "r²SCAN": 0.05, "RPBE": 0.03, "PBEsol": 0.04}, {"member": "Zr(NMe2)4", "note": "2p3/2 of surface Co bonded to 7 Si, and to Zr of the species; its sort is unchecked against measurements", "r²SCAN": -0.16, "RPBE": -0.16, "PBEsol": -0.15}, {"member": "ZrCp(NMe2)3", "note": "2p3/2 of surface Co bonded to 7 Si, and to Zr of the species; its own record has a doubt; its sort is unchecked against measurements", "r²SCAN": -0.17, "RPBE": -0.17, "PBEsol": -0.16}, {"member": "Zr(NEtMe)4", "note": "2p3/2 of surface Co bonded to 7 Si, and to Zr of the species; its sort is unchecked against measurements", "r²SCAN": -0.16, "RPBE": -0.16, "PBEsol": -0.15}], "agreement": {"margin": 0.1, "all methods": {"on_each_member's_sign": {"agree": 3, "disagree": 0, "too_close_to_tell": 1}, "on_each_pair's_order": {"agree": 3, "disagree": 0, "too_close_to_tell": 3}}, "RPBE against r²SCAN": {"on_each_member's_sign": {"agree": 3, "disagree": 0, "too_close_to_tell": 1}, "on_each_pair's_order": {"agree": 3, "disagree": 0, "too_close_to_tell": 3}, "mean_difference": -0.005, "mean_absolute_difference_as_percent_of_the_mean_size": 3.7, "mean_absolute_difference_in_changes_between_members_as_percent_of_their_mean_size": 9.1}, "PBEsol against r²SCAN": {"on_each_member's_sign": {"agree": 3, "disagree": 0, "too_close_to_tell": 1}, "on_each_pair's_order": {"agree": 3, "disagree": 0, "too_close_to_tell": 3}, "mean_difference": 0.005, "mean_absolute_difference_as_percent_of_the_mean_size": 7.4, "mean_absolute_difference_in_changes_between_members_as_percent_of_their_mean_size": 9.1}}}, {"quantity": "N 1s binding energy from the Fermi level, in eV", "methods_and_checks": ["Plane-wave PAW DFT in VASP 6.6.1, as the difference of total energies with and without a core hole, corrected on a surface for the hole's periodic images. Each functional takes the same structure, which r²SCAN+rVV10 in our DFT code relaxed, mostly from a learned potential's proposal. Each element's binding energies are tied to one measured line, so the functionals' agreement on their size shows little, and it's their changes between members that test them. The runs have a frozen core, and on our test molecules r²SCAN's 2p shifts of Al, Si, P and S were on average 6 to 7% larger than all-electron PySCF's, by up to 0.6 eV, and some metals' were off by as large a share or more. A small shift whose initial- and final-state parts nearly cancel can be off by a larger one. A member with unlike atoms of an element gives the sort that its note names. Unless the quantity names an element, that atom can be of another element from one member to the next, as the one that binds comes first. Outside metals each face has its own zero, its vacuum level, so a change of binding energy between faces includes that of their potentials, and spectra wouldn't show it as it stands. Members can differ in their site and coverage, and their own records have the known errors."], "members": [{"member": "Zr(NMe2)4", "note": "1s of N in Zr(NMe2)4, bonded to 2 C and Zr, and to Si of the surface; its sort is unchecked against measurements", "r²SCAN": 398.86, "RPBE": 398.9, "PBEsol": 399.06}, {"member": "ZrCp(NMe2)3", "note": "1s of N in ZrCp(NMe2)3, bonded to 2 C and Zr, and to Si of the surface; its own record has a doubt; its sort is unchecked against measurements", "r²SCAN": 398.84, "RPBE": 398.88, "PBEsol": 399.03}, {"member": "Zr(NEtMe)4", "note": "1s of N in Zr(NEtMe)4, bonded to 2 C and Zr, and to Si of the surface; its sort is unchecked against measurements", "r²SCAN": 398.78, "RPBE": 398.82, "PBEsol": 398.98}], "agreement": {"margin": 0.1, "all methods": {"on_each_member's_sign": {"agree": 3, "disagree": 0}, "on_each_pair's_order": {"agree": 0, "disagree": 0, "too_close_to_tell": 3}}, "RPBE against r²SCAN": {"on_each_member's_sign": {"agree": 3, "disagree": 0}, "on_each_pair's_order": {"agree": 0, "disagree": 0, "too_close_to_tell": 3}, "mean_difference": 0.04, "mean_absolute_difference_as_percent_of_the_mean_size": 0.0, "mean_absolute_difference_in_changes_between_members_as_percent_of_their_mean_size": null}, "PBEsol against r²SCAN": {"on_each_member's_sign": {"agree": 3, "disagree": 0}, "on_each_pair's_order": {"agree": 0, "disagree": 0, "too_close_to_tell": 3}, "mean_difference": 0.197, "mean_absolute_difference_as_percent_of_the_mean_size": 0.0, "mean_absolute_difference_in_changes_between_members_as_percent_of_their_mean_size": null}}}, {"quantity": "C 1s binding energy from the Fermi level, in eV", "methods_and_checks": ["Plane-wave PAW DFT in VASP 6.6.1, as the difference of total energies with and without a core hole, corrected on a surface for the hole's periodic images. Each functional takes the same structure, which r²SCAN+rVV10 in our DFT code relaxed, mostly from a learned potential's proposal. Each element's binding energies are tied to one measured line, so the functionals' agreement on their size shows little, and it's their changes between members that test them. The runs have a frozen core, and on our test molecules r²SCAN's 2p shifts of Al, Si, P and S were on average 6 to 7% larger than all-electron PySCF's, by up to 0.6 eV, and some metals' were off by as large a share or more. A small shift whose initial- and final-state parts nearly cancel can be off by a larger one. A member with unlike atoms of an element gives the sort that its note names. Unless the quantity names an element, that atom can be of another element from one member to the next, as the one that binds comes first. Outside metals each face has its own zero, its vacuum level, so a change of binding energy between faces includes that of their potentials, and spectra wouldn't show it as it stands. Members can differ in their site and coverage, and their own records have the known errors."], "members": [{"member": "Zr(NMe2)4", "note": "1s of C in Zr(NMe2)4, bonded to 3 H and N; its sort is unchecked against measurements", "r²SCAN": 285.42, "RPBE": 285.42, "PBEsol": 285.41}, {"member": "ZrCp(NMe2)3", "note": "1s of C in ZrCp(NMe2)3, bonded to 3 H and N; its own record has a doubt; its sort is unchecked against measurements", "r²SCAN": 285.37, "RPBE": 285.37, "PBEsol": 285.35}, {"member": "Zr(NEtMe)4", "note": "1s of C in Zr(NEtMe)4, bonded to 3 H and N; its sort is unchecked against measurements", "r²SCAN": 285.38, "RPBE": 285.39, "PBEsol": 285.38}], "agreement": {"margin": 0.1, "all methods": {"on_each_member's_sign": {"agree": 3, "disagree": 0}, "on_each_pair's_order": {"agree": 0, "disagree": 0, "too_close_to_tell": 3}}, "RPBE against r²SCAN": {"on_each_member's_sign": {"agree": 3, "disagree": 0}, "on_each_pair's_order": {"agree": 0, "disagree": 0, "too_close_to_tell": 3}, "mean_difference": 0.00333, "mean_absolute_difference_as_percent_of_the_mean_size": 0.0, "mean_absolute_difference_in_changes_between_members_as_percent_of_their_mean_size": null}, "PBEsol against r²SCAN": {"on_each_member's_sign": {"agree": 3, "disagree": 0}, "on_each_pair's_order": {"agree": 0, "disagree": 0, "too_close_to_tell": 3}, "mean_difference": -0.01, "mean_absolute_difference_as_percent_of_the_mean_size": 0.0, "mean_absolute_difference_in_changes_between_members_as_percent_of_their_mean_size": null}}}]}